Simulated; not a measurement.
{"fragment": "O", "formula": "O", "covered_by": "O*, 12 in the cell, or 9.6 a nm²", "face": "tetragonal WSi₂(112)", "about": "Part of a network of reactions for the thermal atomic layer deposition of WSi2 on itself. The slab was cut from the crystal at rev-vdW-DF2's lattice (a = 3.226, c = 7.858 Å), and is 8.4 Å thick, with its lowest 57% of atoms held and Si outermost. In rev-vdW-DF2 it had the lowest surface energy of 19 endings of 9 low-index faces that aren't polar, each in its smallest cell, at chemical potentials midway between those of the film's equilibria with its two neighbouring solids. In rev-vdW-DF2's tests of this slab with Cl, CO and an adatom, a finer k-mesh than the energies' moved an energy of adsorption by up to 0.005 eV (0.3%), a wider cell (where the site was the same) by 0.04 eV (2.4%), and more held layers by 0.09 eV (5.5%), where the percentages are of those energies' mean size. Its outer atoms shift off their symmetric places, in patterns that lie within 0.02 eV a cell of one another. The film is taken to be this form of the crystal, though it may grow in another, or be amorphous.", "method": "Plane-wave PAW DFT in our DFT code. rev-vdW-DF2 made the structures and vibrations, from starts that learned potentials proposed, and r²SCAN+rVV10, optB88-vdW and RPBE are single points on those structures. optB88-vdW is close kin to rev-vdW-DF2, so their agreement shows little. RPBE has no dispersion, so it binds large fragments too weakly, to the slab and to each other. A star marks what is adsorbed. Energies are electronic, with no zero-point energy unless they say so. PET-MAD ran with D3 dispersion. The slab is W24Si60, with its lowest 48 atoms held, in a cell of 1.24 nm² by 22.5 Å, with a dipole correction. Its k-mesh is 2×2 shifted for structures and 3×3 for energies, which are extrapolated from a Gaussian smearing of 0.2 eV. Each energy had a search for lower electronic states. rev-vdW-DF2's also tested for a magnet, and the other methods have spin only where it found one. In a bond or a structure the slab's atoms are marked (s) and the layer's (l), and z is from the slab's highest atom under the layer alone. Atoms count as bonded within 1.22 times the sum of their covalent radii plus 0.1 Å, and hollows of different stacking aren't told apart. Wavenumbers are with the slab held still, so by the reduced mass the stretch of a bond to one of its atoms is too low, by up to about half where that atom is much the lighter. The layer is held still too, so the stretch of a heavy atom's bond to one of its light atoms can be several times too low. The layer's copies are spectators, and whatever the equation names is added to them. Every structure has that same count, which stay whole on the slab but are arranged anew, and its energy is taken against the layer alone, as its own search arranged it, which needn't be the lowest way. What is added can squeeze the spectators into the rest of a small cell, which can cost more than on a wide face at this coverage. Only a metal atom that is added, bare or in a complex, may bond to spectators, and not if one of its ligands is their like. Any other bond to one counts as another species, and so as another step. Whether such a layer would form, or last at a process's temperature, isn't tested here.", "the_layer_alone_in_rev-vdW-DF2": {"copies_by_their_bonds": {"O to 2 Si": 8, "O to 2 Si and 1 W": 3, "O to 1 Si and 1 W": 1}, "copies_under_a_slab_atom": 1, "it_rebuilds_the_face": "It moves atoms of the slab by up to about 1.8 Å."}, "known_errors": ["Against 9 binding energies of H, O and small molecules on Ru, Rh and Ir, derived from measurements, the mean absolute error was 0.33 eV (29% of the mean size) in rev-vdW-DF2, 0.49 (43%) in r²SCAN+rVV10, 0.33 (29%) in optB88-vdW and 0.29 (25%) in RPBE. In rev-vdW-DF2, all of them were too strong. RPBE's error is mostly that of NH₃ and two alkanes, which it binds too weakly or not at all. In rev-vdW-DF2, 7 differences between them of over 0.2 eV (0.61 on average) were 25% off, and 100% had the right sign. So rev-vdW-DF2 missed our pass mark (0.2 eV and 25%, with differences under 50% off and 85% right in sign). Trends between faces are barely tested. No measured case had a halogen, a precursor or a large ligand, or was on Mo or a compound.", "That check is of clean faces. Among spectators only two values were checked, water's binding among O on Ru and CO's barrier to burning among O on Rh (with 0.44 of a layer, against the measured 0.5), and the mean absolute error was 0.18 eV (20% of the mean size) in rev-vdW-DF2, 0.33 (37%) in r²SCAN+rVV10, 0.18 (21%) in optB88-vdW and 0.27 (30%) in RPBE. These are too few for a pass.", "A lower arrangement may exist. A fragment that is no step's reactant has seldom had such a start.", "Of 161 random states and tops on covered faces, a search twice as long from another seed found one lower by over 0.1 eV for 29 (18%), by 1.12 eV at most, and only a higher one for 25. It found one for 1 of the 2 that had none.", "In 14 random cases with no spin in the narrower cells, VASP's r²SCAN+rVV10 gave the saddles' heights over their two ends within 0.008 eV of this program's on average (1.0% of their mean size), and 0.04 eV at worst."], "search": "The learned potential PET-MAD relaxed 124 starts, and then 64 changes to the lowest. Some were set aside, as it bonded to a spectator (2 starts); one of the slab's atoms left its site (1 start). Another learned potential relaxed the lowest again. DFT relaxed 6 of the proposed structures.", "reaction": "H2O(g) → O* + H2(g)", "its_energy_eV": {"covered": {"rev-vdW-DF2": -1.51, "r²SCAN+rVV10": -1.68, "optB88-vdW": -1.66, "RPBE": -1.01, "range": "0.67 eV, 46% of their mean size (0.17 eV without RPBE)", "signs": "agree"}, "clean": {"rev-vdW-DF2": -0.95, "r²SCAN+rVV10": -1.07, "optB88-vdW": -1.07, "RPBE": -0.55}}, "rise_from_the_clean_face_eV": {"rev-vdW-DF2": -0.56, "r²SCAN+rVV10": -0.61, "optB88-vdW": -0.6, "RPBE": -0.45, "range": "0.16 eV, 29% of their mean size (0.05 eV without RPBE)", "signs": "agree"}, "in_rev-vdW-DF2": {"bonded": "O to 2 Si and 1 W", "bonded_on_the_clean_face": "O to 2 Si", "bonds_to_the_slab_Å": {"O1–Si(s)": [1.73, 1.75], "O1–W(s)": [2.29]}, "bader_charge_e": -1.56, "work_function_eV": {"the_layer_alone": 5.52, "with_it": 5.59}, "wavenumbers_cm-1": "321 477 610", "to_the_nearest_spectators_Å": ["O1–O(l) 2.56", "O1–O(l) 2.77", "O1–O(l) 3.36"], "structure_Å": "O1 0.00 0.00 -0.36; W(s) -0.17 -1.67 -1.92; Si(s) -0.96 1.17 -1.23; Si(s) 1.69 -0.06 -0.70; O(l) 1.98 -1.61 -0.09; O(l) -0.86 -2.63 -0.36; O(l) 0.90 3.03 0.76"}, "doubts": ["Some of these results are doubtful; see the notes after them."], "notes_on_the_results": {"doubts": ["O*, with the layer, moves an atom of the slab by about 1.73 Å, so it doesn't simply lie on the face as that was cut.", "O* on the clean face moves distant atoms of the slab by up to 0.49 Å, so its energy may include a change of the face itself."]}, "run_times": ["a search for a fragment's layers with the learned potential PET-MAD (113 atoms): 4,256 s on 16 vCPUs (AMD EPYC).", "anneals by molecular dynamics, and relaxations with a learned potential, and not DFT (96 atoms): 103 s on one shared H100.", "relaxations with a learned potential, and not DFT, 2 runs (96 to 97 atoms): 2 s each on one shared H100.", "rev-vdW-DF2 relaxation of a slab in our DFT code, 11 runs (96 to 97 atoms): 70 to 291 s each on 16 vCPUs (AMD EPYC, Intel Xeon).", "rev-vdW-DF2 single point on a slab in our DFT code, with a search for lower electronic states, 7 runs (96 to 97 atoms): 18 to 586 s each on 16 vCPUs (AMD EPYC, Intel Xeon).", "a search for a fragment's poses with the learned potential PET-MAD (85 atoms): 50 s on 16 vCPUs (AMD EPYC).", "a search for a fragment's poses among spectators with the learned potential PET-MAD (97 atoms): 920 s on 16 vCPUs (AMD EPYC).", "r²SCAN+rVV10 single point on a slab in our DFT code, with a search for lower electronic states, 3 runs (96 to 97 atoms): 91 to 169 s each on 16 vCPUs (AMD EPYC).", "optB88-vdW single point on a slab in our DFT code, with a search for lower electronic states, 3 runs (96 to 97 atoms): 32 to 162 s each on 16 vCPUs (AMD EPYC, Intel Xeon).", "RPBE single point on a slab in our DFT code, with a search for lower electronic states, 3 runs (96 to 97 atoms): 27 to 37 s each on 16 vCPUs (AMD EPYC, Intel Xeon).", "rev-vdW-DF2 force constants of an adsorbate by finite differences in our DFT code (97 atoms): 83 s on 16 vCPUs (Intel Xeon)."]}